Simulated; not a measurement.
{"material": "amorphous Al₄₄Nb₂₉Hf₂₇ oxide", "family": "amorphous high-κ oxides", "design": {"base": "Al", "second": "Hf", "second_percent": 27, "third": "Nb", "third_percent": 29, "fourth": null, "fourth_percent": 0, "nitrogen": 0}, "nominal_atomic_percent": {"Al": 15.04, "Hf": 9.23, "Nb": 9.91, "O": 65.81}, "method": "One cell of this glass, which learned potentials quenched from the melt and DFT then relaxed. One cell's values scatter about the glass's. Springs kept the hot anions from pairing. So fast a quench leaves more disorder than a real glass has, and the composition may really crystallise or unmix. VASP then calculated the cells in r²SCAN+rVV10 at one k-point, without spin. A cell counts as relaxed if no force is over 0.15 eV/Å. A learned potential proposes how the ions follow a strain or a field, and directions in which it slides are pinned. That can leave one cell's modulus a fifth too high. The moduli are Voigt's averages, an upper bound. Neighbours are counted within 1.32 times the cation's usual distance to its three nearest anions, and their means are over the cations. The mean bond length averages each kind of bond's median. The formation energy is from the elements' crystals and molecules, whose runs had their own cutoff and k-meshes, with no correction. The electrons' responses are plain r²SCAN's. The spectrum is of independent electrons on a finer mesh, with the empty bands raised by HSE06's shift. Tauc's line is fitted where α is 30,000 to 200,000 per cm, and no gap is given where it ends well below the cells' lowest transitions. The index is at 633 nm, from ε∞ in a finite field, with that spectrum's dispersion.", "check_against_measurements": {"summary": "Against measurements on dense films and bulk glasses of oxides and oxynitrides, this method's mean error, and its root-mean-square error in a change, were: density 1% low and 5% (45 cases); Young's modulus 18% low and 21% (29 cases); index 1% high and 3% (34 cases); dielectric constant κ 3% low and 37% (76 cases); Tauc gap 13% low and 23% (31 cases, and 1 with no value). Over amorphous materials of all sorts, they were 1% high and 2% for 50 bond lengths, and 1% high and 13% for 53 coordination numbers. No formation energy or thermal conductivity was compared.", "properties": {"density": {"bar": "met", "least_change_taken_as_resolved": "12%"}, "Young's modulus": {"bar": "missed, with an error in a change of 21% (23% among films), against a bar of 11% and 64% for predicting no change", "least_change_taken_as_resolved": "26%"}, "refractive index": {"bar": "missed, with an error in a change of 4.1% among films, against a bar of 3.5% and 19% for predicting no change", "least_change_taken_as_resolved": "7%"}, "dielectric constant κ": {"bar": "missed, with an error in a change of 37% (45% among films), against a bar of 15% and 90% for predicting no change", "least_change_taken_as_resolved": "57%"}, "Tauc gap": {"bar": "missed, with an error in a change of 23%, against a bar of 9% and 39% for predicting no change", "least_change_taken_as_resolved": "26%"}, "mean bond length": {"bar": "missed, with an error in a change of 2.7% among films, against a bar of 2% and 22% for predicting no change", "least_change_taken_as_resolved": "4%"}, "mean coordination number": {"bar": "missed, with an error in a change of 13% (15% among films), against a bar of 10% and 69% for predicting no change", "least_change_taken_as_resolved": "17%"}}}, "atoms_in_the_cell": {"Al": 15, "Hf": 10, "Nb": 9, "O": 65}, "density_g_per_cm3": 5.561, "youngs_modulus_gpa": 110.663, "mean_coordination": 5.265, "mean_bond_length_angstrom": 1.959, "formation_energy_ev_per_atom": -3.245, "static_dielectric_constant": 15.146, "refractive_index": 1.976, "tauc_gap_ev": 4.795, "bulk_modulus_gpa": 74.408, "shear_modulus_gpa": 44.19, "electronic_dielectric_constant": 3.775, "hse06_gap_between_levels_at_gamma_ev": 4.43, "failures": [], "structure_from_the_learned_potential": {"cubic_cell_side_angstrom": 10.659, "positions_angstrom": {"Al": [[5.818, 3.363, 10.135], [10.409, 9.295, 1.125], [6.792, 2.614, 2.75], [9.161, 1.319, 3.003], [8.491, 0.99, 0.409], [10.315, 9.808, 6.011], [0.307, 2.115, 5.498], [6.912, 5.937, 9.394], [5.833, 6.029, 6.498], [4.942, 8.179, 4.32], [1.351, 2.994, 3.274], [9.874, 5.539, 9.776], [8.118, 8.765, 3.025], [8.133, 7.875, 5.568], [1.766, 8.994, 3.55]], "Hf": [[2.723, 3.657, 0.904], [5.541, 9.705, 0.774], [4.604, 8.36, 7.747], [6.624, 0.121, 8.561], [0.263, 6.77, 5.329], [2.117, 5.628, 8.394], [6.785, 10.606, 5.076], [9.862, 6.233, 2.472], [7.983, 4.563, 4.576], [2.887, 6.219, 2.802]], "Nb": [[3.435, 3.817, 5.671], [3.458, 2.369, 8.874], [9.623, 8.217, 8.643], [1.975, 10.449, 7.734], [0.215, 2.621, 9.827], [3.973, 0.885, 3.497], [8.344, 3.009, 7.725], [2.347, 8.199, 0.064], [5.987, 5.415, 2.08]], "O": [[0.044, 1.833, 3.713], [8.258, 2.645, 4.043], [2.255, 9.782, 9.439], [6.055, 1.302, 3.677], [4.044, 4.989, 1.654], [6.815, 8.61, 4.484], [6.054, 3.393, 1.218], [4.916, 4.58, 6.52], [7.087, 4.149, 9.183], [3.184, 7.25, 8.97], [6.767, 8.818, 1.896], [3.07, 1.877, 10.581], [7.536, 4.082, 6.542], [8.568, 9.655, 5.992], [3.301, 5.105, 4.373], [2.953, 9.156, 6.897], [3.941, 8.395, 0.856], [8.539, 6.617, 9.304], [2.891, 2.395, 2.599], [0.63, 2.476, 0.903], [3.232, 8.045, 3.698], [1.484, 4.517, 2.386], [7.444, 1.388, 7.19], [1.314, 1.624, 8.708], [9.764, 4.023, 8.9], [1.396, 9.095, 1.725], [4.19, 4.04, 9.797], [4.505, 0.364, 1.774], [9.343, 8.111, 1.797], [0.991, 6.932, 3.368], [4.047, 2.213, 5.043], [2.693, 3.709, 7.55], [6.178, 4.11, 3.612], [9.73, 0.192, 1.346], [5.953, 6.714, 8.142], [1.54, 3.255, 5.057], [0.414, 6.484, 8.91], [2.406, 10.635, 3.783], [4.827, 7.391, 5.946], [8.377, 10.492, 3.604], [9.931, 5.184, 4.409], [5.936, 9.803, 6.931], [5.267, 9.423, 9.372], [3.51, 0.965, 7.587], [9.906, 5.308, 0.79], [7.891, 5.637, 2.712], [9.502, 7.352, 6.741], [9.794, 2.714, 6.631], [1.653, 6.026, 6.515], [1.564, 4.153, 9.838], [8.159, 2.06, 1.718], [6.315, 6.072, 0.364], [4.858, 10.005, 4.504], [0.01, 8.65, 10.177], [7.009, 0.245, 10.599], [2.013, 6.554, 0.776], [9.112, 7.63, 4.127], [5.442, 1.887, 9.129], [5.188, 6.745, 3.121], [0.706, 0.571, 6.188], [9.113, 1.711, 9.575], [7.28, 6.301, 5.591], [0.209, 9.357, 7.664], [0.656, 8.815, 4.966], [8.228, 9.37, 8.762]]}}, "structure_relaxed_by_dft": {"cubic_cell_side_angstrom": 10.668, "positions_angstrom": {"Al": [[5.834, 3.361, 10.15], [10.413, 9.304, 1.14], [6.798, 2.624, 2.759], [9.166, 1.314, 2.995], [8.494, 0.992, 0.406], [10.321, 9.814, 6.019], [0.306, 2.113, 5.492], [6.922, 5.937, 9.396], [5.832, 6.038, 6.501], [4.942, 8.183, 4.324], [1.348, 2.998, 3.268], [9.881, 5.546, 9.779], [8.121, 8.765, 3.041], [8.141, 7.879, 5.584], [1.766, 9.001, 3.559]], "Hf": [[2.733, 3.66, 0.911], [5.546, 9.713, 0.778], [4.61, 8.366, 7.753], [6.608, 0.124, 8.57], [0.255, 6.774, 5.324], [2.12, 5.635, 8.396], [6.788, 10.608, 5.086], [9.862, 6.234, 2.473], [7.985, 4.57, 4.58], [2.885, 6.237, 2.797]], "Nb": [[3.437, 3.825, 5.665], [3.452, 2.383, 8.884], [9.632, 8.235, 8.65], [1.984, 10.467, 7.727], [0.225, 2.623, 9.833], [3.981, 0.887, 3.506], [8.359, 3.005, 7.733], [2.337, 8.209, 0.056], [5.985, 5.423, 2.078]], "O": [[0.043, 1.835, 3.705], [8.279, 2.661, 4.033], [2.246, 9.77, 9.433], [6.064, 1.323, 3.715], [4.051, 4.994, 1.662], [6.823, 8.607, 4.497], [6.059, 3.402, 1.227], [4.926, 4.582, 6.517], [7.104, 4.15, 9.193], [3.189, 7.255, 8.966], [6.769, 8.832, 1.912], [3.074, 1.877, 10.592], [7.554, 4.075, 6.543], [8.572, 9.66, 6.003], [3.291, 5.111, 4.368], [2.957, 9.168, 6.894], [3.925, 8.424, 0.862], [8.545, 6.623, 9.304], [2.894, 2.403, 2.598], [0.622, 2.483, 0.903], [3.226, 8.048, 3.718], [1.486, 4.522, 2.378], [7.452, 1.391, 7.206], [1.337, 1.622, 8.703], [9.787, 4.031, 8.899], [1.387, 9.095, 1.741], [4.205, 4.04, 9.816], [4.544, 0.392, 1.779], [9.346, 8.117, 1.808], [0.988, 6.934, 3.37], [4.045, 2.206, 5.056], [2.702, 3.722, 7.549], [6.181, 4.121, 3.618], [9.731, 0.196, 1.352], [5.957, 6.715, 8.149], [1.543, 3.251, 5.052], [0.424, 6.494, 8.936], [2.412, 10.643, 3.778], [4.829, 7.396, 5.951], [8.386, 10.498, 3.612], [9.932, 5.191, 4.413], [5.933, 9.81, 6.934], [5.271, 9.424, 9.383], [3.547, 0.958, 7.619], [9.908, 5.309, 0.783], [7.896, 5.64, 2.708], [9.521, 7.366, 6.752], [9.82, 2.701, 6.649], [1.648, 6.031, 6.525], [1.582, 4.14, 9.835], [8.146, 2.05, 1.717], [6.318, 6.071, 0.355], [4.868, 10.008, 4.488], [0.001, 8.666, 10.198], [7.013, 0.242, 10.602], [2.019, 6.552, 0.766], [9.123, 7.628, 4.14], [5.453, 1.894, 9.15], [5.189, 6.763, 3.123], [0.713, 0.568, 6.18], [9.126, 1.718, 9.59], [7.292, 6.303, 5.609], [0.208, 9.375, 7.675], [0.649, 8.822, 4.969], [8.23, 9.38, 8.762]]}}, "run_times": ["melt and quench on the learned potential PET-MAD-S 1.6 (with VASP's single points, to correct its pressure), 6 runs (97 to 103 atoms): 3,632 to 4,290 s each on 4 vCPUs (Intel Xeon).", "r²SCAN+rVV10 relaxation in VASP, 6 runs (97 to 103 atoms): 368 to 668 s each on 16 vCPUs (AMD EPYC, Intel Xeon).", "r²SCAN response to a field in VASP, 4 runs (97 to 103 atoms): 1,096 to 1,608 s each on 16 vCPUs (AMD EPYC, Intel Xeon).", "r²SCAN+rVV10 force constants in VASP, 4 runs (97 to 103 atoms): 484 to 662 s each on 16 vCPUs (Intel Xeon).", "r²SCAN+rVV10 elastic constants in VASP, 6 runs (97 to 103 atoms): 621 to 1,535 s each on 16 vCPUs (AMD EPYC, Intel Xeon).", "HSE06 levels in VASP, 4 runs (97 to 103 atoms): 145 to 251 s each on 16 vCPUs (AMD EPYC, Intel Xeon).", "r²SCAN optical spectrum in VASP, 4 runs (97 to 103 atoms): 485 to 866 s each on 16 vCPUs (AMD EPYC, Intel Xeon)."]}